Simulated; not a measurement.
{"step": "Si–O + NH₃ → Si–NH₂ + H–O", "site": "one of the stack's own Si–O bonds", "place": "0.6 Å into the amorphous SiO₂ from interface 1, monoclinic HfO₂(001) under amorphous SiO₂", "stack": "monoclinic HfO₂(001) on amorphous SiO₂", "series": ["the reactions of one bond (at Si171–O248, one of the stack's own Si–O bonds) in a stack of monoclinic HfO₂(001) on amorphous SiO₂, by the reagent", "the step X–Y + NH₃ → X–NH₂ + H–Y (X and Y are the bond's own atoms), at the bonds of one interface in a stack of monoclinic HfO₂(001) on amorphous SiO₂, at interface 1, monoclinic HfO₂(001) under amorphous SiO₂"], "model": "The clean cell has 267 atoms and is 11.5 × 11.6 Å in the plane. It repeats 13 Å of monoclinic HfO₂ and 14 Å of amorphous SiO₂, with no vacuum. The periodic stack has 13 Å of monoclinic HfO₂(001), at its own lattice, and 14 Å of amorphous SiO₂, with two abrupt interfaces and no hydrogen. The glass was melted and quenched between the crystal's faces, with springs to keep the crystal whole, on the learned potential NEP89, and then annealed on the learned potential PET-MAD, while a restraint kept the layers from polarising along the normal. This one was chosen from 8 that r²SCAN relaxed, by their energies, gaps, built-in fields and odd coordinations. r²SCAN aged it by keeping whichever of 377 local disturbances lowered it, and relaxed its atoms and its period. It is one model of many possible local structures.", "method": "Plane-wave PAW DFT in our DFT code, with waves that fade out about a cutoff of 510 eV and end at 561, the one k-point (¼, ¼, ¼) and 0.01 eV of Gaussian smearing. A model of springs sketched routes for this step, with its possible partners and the sides from which they meet. PET-MAD and another learned potential followed those, and proposed 4 routes. The meta-GGA r²SCAN took a single point at each one's top, and relaxed the ends of each, with all atoms free in a fixed lattice. It ran a climbing-image nudged elastic band of five inner images on 1 of them. The screened hybrid HSE06 then relaxed that route's ends and band again. The values in the double range-separated hybrid HISS are single points on HSE06's structures. The values in r²SCAN+rVV10 and the GGA RPBE are single points on r²SCAN's structures. The periodic images of each stage's fitted dipole are removed by this study's own model of layered dielectrics. Every functional's start, top and end were solved with a search for lower electronic states. This is one step at one site of one model, and another mechanism can be lower. The energies have no vibrations, tunnelling or temperature.", "known_errors": "Against 10 measured activation energies of H₂'s reaction with dangling bonds and of the H's loss, with zero-point terms, HSE06 was 0.35 eV off on average (16% of their size). That missed our marks, but beat predicting no change between like cases. The others' mean misses were: HISS 0.36 eV (17%), r²SCAN 0.39 eV (18%). At the Si and Ge of a channel, its barriers counted from H₂ in the gas were on average 0.33 eV too low (21%), and its energies to free an H atom 0.48 eV too high (18%). Some of the measured barriers count from H₂ dissolved in the oxide, which could move that first error by 0.1 eV (6%) either way. Those are all in Si, SiGe, SiC or SiO₂, and no other material's, passivant's or step's energy was checked. In 162 cases drawn at random, a wider search from another seed found a top over 0.1 eV lower in r²SCAN for 11, by up to 1.05 eV (65% of its barrier). In 124 cases, VASP's r²SCAN barrier on the same structures differed by 0.01 eV on average (0.9%).", "notes": ["In HSE06 and r²SCAN the step between the relaxed ends differs from its name, as Si171–O253 also breaks and O133–Si171 also forms.", "In r²SCAN the path passes a well of at least 0.20 eV, so it is more than one step, and only one of its tops was climbed."], "conventions": "The reaction energy is the end's less the start's. Each is this route's own local minimum, with the reactants or the products side by side, and their lowest form can lie well under it. Atoms keep their numbers in the clean stack, but for added ones and the site's own H, which follow those, and z runs across the layers. Each near atom is given in one periodic image, so a bond may cross the cell's edge. An IAO charge is an atom's charge in our DFT code's intrinsic atomic orbitals.", "bonds_in_HSE06": {"broken": ["Hf43–O133", "Si171–O248", "Si171–O253", "N268–H271"], "formed": ["O133–Si171", "Si171–N268", "O248–H271"]}, "barrier_eV": {"HSE06": 1.69, "HISS": 1.82, "r²SCAN": 1.6, "r²SCAN+rVV10": 1.56, "RPBE": 1.7}, "reverse_barrier_eV": {"HSE06": 1.32, "HISS": 1.42, "r²SCAN": 1.27, "r²SCAN+rVV10": 1.23, "RPBE": 1.41}, "reaction_energy_eV": {"HSE06": 0.37, "HISS": 0.4, "r²SCAN": 0.33, "r²SCAN+rVV10": 0.33, "RPBE": 0.3}, "eV over the neutral site alone and NH₃ in the gas": {"start": {"HSE06": 0.0, "HISS": -0.05, "r²SCAN": -0.21, "r²SCAN+rVV10": -0.46, "RPBE": 0.34}, "top": {"HSE06": 1.69, "HISS": 1.77, "r²SCAN": 1.39, "r²SCAN+rVV10": 1.1, "RPBE": 2.04}, "end": {"HSE06": 0.37, "HISS": 0.35, "r²SCAN": 0.12, "r²SCAN+rVV10": -0.13, "RPBE": 0.63}}, "agreement_of_the_functionals": {"spread_of_the_barrier": "0.26 eV, or 15% of HSE06's barrier", "all_give_the_reaction_energy_one_sign": true}, "paths": {"HSE06": {"distance_along_it_angstrom": [0.0, 2.07, 3.87, 6.72, 9.04, 11.85, 14.25], "uncorrected_energy_eV": [0.0, 0.03, 0.28, 0.1, 1.69, 0.84, 0.38], "lengths_angstrom": {"Hf43–O133": [2.24, 2.25, 2.25, 2.5, 2.53, 2.95, 3.07], "O133–Si171": [2.41, 2.4, 2.33, 1.91, 1.68, 1.65, 1.66], "Si171–O248": [1.7, 1.7, 1.71, 1.92, 2.63, 3.17, 3.51], "Si171–O253": [1.64, 1.64, 1.65, 1.78, 1.85, 3.21, 3.36], "Si171–N268": [4.81, 4.58, 3.53, 1.97, 1.78, 1.66, 1.66], "O248–H271": [5.14, 5.52, 4.73, 2.94, 1.11, 0.96, 1.0], "N268–H271": [1.01, 1.01, 1.01, 1.02, 1.48, 3.12, 3.74]}}, "r²SCAN": {"distance_along_it_angstrom": [0.0, 2.13, 3.88, 6.51, 8.83, 11.5, 14.07], "uncorrected_energy_eV": [0.0, 0.01, 0.32, 0.11, 1.6, 0.79, 0.34], "lengths_angstrom": {"Hf43–O133": [2.24, 2.25, 2.25, 2.48, 2.53, 2.93, 3.06], "O133–Si171": [2.43, 2.41, 2.33, 1.93, 1.68, 1.65, 1.66], "Si171–O248": [1.7, 1.7, 1.71, 1.9, 2.65, 3.14, 3.52], "Si171–O253": [1.65, 1.65, 1.66, 1.79, 1.87, 3.18, 3.36], "Si171–N268": [4.64, 4.5, 3.41, 1.97, 1.78, 1.66, 1.67], "O248–H271": [4.98, 5.32, 4.65, 2.91, 1.1, 0.96, 1.0], "N268–H271": [1.01, 1.01, 1.01, 1.02, 1.51, 3.05, 3.74]}}}, "hydrogen's_vibrations_in_r²SCAN": {"moving_atoms_with_all_others_held": ["H271"], "harmonic_modes_per_cm": {"start": [805, 1245, 3476], "top": [940, 1286, 1619], "end": [880, 1194, 2832]}, "note": "The top's unstable mode needs atoms that are held here, so it isn't among these, and the top's zero-point term keeps a mode too many.", "zero_point_energy_to_add_eV": {"barrier": {"H": -0.104, "D": -0.074}, "reverse_barrier": {"H": -0.066, "D": -0.046}, "reaction_energy": {"H": -0.038, "D": -0.027}}}, "rates": {"about": "Estimates as (kT/h) exp(−barrier/kT), with any zero-point term above, and with no entropy or tunnelling. They are for atoms that already lie as at that end, so the supply of a reactant isn't in them. A barrier under 0.15 eV has none, nor has a path with no top between its ends, or an end that is held or that lies over a dip. The isotope ratio is from the harmonic partition functions of the modes above. An error of 0.1 eV is a factor of 18 at 125 °C, and of 6 at 400 °C.", "forward at 125 °C": {"log10_per_second": {"HSE06": -7.2, "HISS": -8.8, "r²SCAN": -6.0, "r²SCAN+rVV10": -5.5, "RPBE": -7.3}, "spread_in_decades": 3.3, "rate_over_that_with_D_for_every_moving_H": 2.5}, "forward at 400 °C": {"log10_per_second": {"HSE06": 1.3, "HISS": 0.3, "r²SCAN": 1.9, "r²SCAN+rVV10": 2.2, "RPBE": 1.2}, "spread_in_decades": 1.9, "rate_over_that_with_D_for_every_moving_H": 1.6}, "reverse at 125 °C": {"log10_per_second": {"HSE06": -3.0, "HISS": -4.2, "r²SCAN": -2.3, "r²SCAN+rVV10": -1.8, "RPBE": -4.1}, "spread_in_decades": 2.4, "rate_over_that_with_D_for_every_moving_H": 1.8}, "reverse at 400 °C": {"log10_per_second": {"HSE06": 3.8, "HISS": 3.0, "r²SCAN": 4.1, "r²SCAN+rVV10": 4.4, "RPBE": 3.1}, "spread_in_decades": 1.4, "rate_over_that_with_D_for_every_moving_H": 1.4}}, "electrons_in_HSE06": {"gap of monoclinic HfO₂, eV": 5.68, "start": {"iao_charges": {"N268": -0.89, "H269": 0.29, "H270": 0.3, "H271": 0.29, "Si171": 1.77, "O248": -0.88}, "localised orbitals over the valence edge of monoclinic HfO₂": [{"eV": 1.46, "spin": "both", "filling": 1.0, "largest_shares": {"N268": 0.66}}]}, "top": {"iao_charges": {"N268": -0.89, "H269": 0.32, "H270": 0.3, "H271": 0.35, "Si171": 1.67, "O248": -0.86}, "localised orbitals over the valence edge of monoclinic HfO₂": [{"eV": 0.41, "spin": "both", "filling": 1.0, "largest_shares": {"N268": 0.33, "O248": 0.12, "O191": 0.1, "H271": 0.07}}]}, "end": {"iao_charges": {"N268": -0.95, "H269": 0.33, "H270": 0.32, "H271": 0.38, "Si171": 1.71, "O248": -0.82}, "localised orbitals over the valence edge of monoclinic HfO₂": [{"eV": 0.4, "spin": "both", "filling": 1.0, "largest_shares": {"N268": 0.61}}]}}, "ends_in_HSE06": {"start": [{"atom": "N268", "bonds_angstrom": {"H271": 1.009, "H269": 1.012, "H270": 1.012}, "bond_angles_degrees": [106.3, 106.4, 107.0]}, {"atom": "H269", "bonds_angstrom": {"N268": 1.012}}, {"atom": "H270", "bonds_angstrom": {"N268": 1.012}}, {"atom": "H271", "bonds_angstrom": {"N268": 1.009}}, {"atom": "Si171", "bonds_angstrom": {"O142": 1.571, "O135": 1.628, "O253": 1.642, "O248": 1.699}, "bond_angles_degrees": [98.3, 103.2, 108.1, 109.9, 112.4, 122.8]}, {"atom": "O248", "bonds_angstrom": {"Si189": 1.692, "Si171": 1.699, "Hf48": 2.342}, "bond_angles_degrees": [90.5, 115.6, 154.0]}], "end": [{"atom": "N268", "bonds_angstrom": {"H269": 1.003, "H270": 1.003, "Si171": 1.662}, "bond_angles_degrees": [114.1, 120.5, 121.4]}, {"atom": "H269", "bonds_angstrom": {"N268": 1.003}}, {"atom": "H270", "bonds_angstrom": {"N268": 1.003}}, {"atom": "H271", "bonds_angstrom": {"O248": 0.999}}, {"atom": "Si171", "bonds_angstrom": {"O142": 1.647, "O135": 1.652, "O133": 1.661, "N268": 1.662}, "bond_angles_degrees": [96.9, 103.0, 103.6, 106.9, 120.7, 123.7]}, {"atom": "O248", "bonds_angstrom": {"H271": 0.999, "Si189": 1.672, "Hf48": 2.3}, "bond_angles_degrees": [108.9, 116.9, 131.5]}]}, "near_atoms_in_HSE06_angstrom": {"start": {"H271": [-2.48, 0.43, 2.0], "O248": [1.73, -0.13, -0.9], "N268": [-2.96, 1.3, 1.86], "H270": [-2.6, 1.7, 1.0], "H269": [-3.93, 1.07, 1.68], "Si171": [0.95, 1.38, -0.95], "O267": [-1.49, -1.35, 1.21], "Si189": [2.0, -1.68, -0.27], "O135": [-0.51, 1.17, -1.65], "O142": [0.83, 1.78, 0.56], "O192": [0.48, 1.21, 3.01], "O242": [0.78, -2.27, 0.57], "O232": [3.1, -1.48, 0.87], "Si186": [1.55, 1.84, 1.99], "O191": [-0.14, -2.14, -2.16], "O121": [1.27, -0.1, -3.43], "O253": [1.96, 2.13, -2.0], "O133": [0.23, 3.66, -1.23], "O244": [2.3, -2.77, -1.43], "Si179": [0.06, -0.07, 3.88], "Hf48": [3.08, 0.48, -2.7], "O266": [-2.59, 3.06, -0.84], "O218": [2.95, 1.0, 1.93], "Hf50": [-1.5, 2.87, -2.47], "O235": [-1.51, -0.1, 4.22], "O233": [4.16, -1.05, -1.62], "O237": [5.16, -0.04, 0.77], "Hf43": [1.66, 4.2, -2.87], "Si166": [-3.94, 3.88, -0.57], "O260": [-4.16, 3.71, 1.02], "O140": [-4.56, 3.04, 3.77]}, "top, those over 0.1 Å from the start": {"H271": [0.0, 0.0, 0.0], "O248": [0.63, -0.64, -0.64], "N268": [-0.66, 1.26, 0.4], "H270": [-0.61, 1.39, 1.39], "H269": [-1.62, 1.32, 0.1], "Si171": [0.53, 1.98, -0.72], "O267": [-1.42, -1.46, 1.31], "Si189": [1.62, -1.84, -0.09], "O135": [-0.54, 1.42, -1.93], "O142": [1.76, 1.75, 0.34], "O192": [0.71, 0.98, 2.75], "O242": [0.86, -2.78, 0.99], "O232": [2.75, -1.12, 0.83], "Si186": [1.87, 1.8, 1.94], "O191": [-0.43, -2.37, -2.35], "O121": [1.28, -0.2, -3.27], "O253": [1.79, 2.23, -2.05], "O133": [0.18, 3.61, -0.92], "O244": [2.1, -2.8, -1.32], "Hf48": [2.99, 0.68, -2.69], "O266": [-2.67, 2.99, -0.92], "O218": [3.3, 1.09, 2.24], "Hf50": [-1.65, 2.96, -2.63], "O235": [-1.45, 0.14, 4.13], "O233": [3.97, -0.96, -1.64], "O237": [5.13, -0.19, 0.72]}, "end, those over 0.1 Å from the start": {"H271": [1.4, 0.27, -0.27], "O248": [1.87, -0.4, -0.84], "N268": [-1.66, 1.87, 1.17], "H270": [-1.48, 1.23, 1.92], "H269": [-2.62, 2.12, 1.06], "Si171": [-0.59, 2.0, -0.1], "O267": [-1.38, -1.3, 1.21], "Si189": [2.13, -1.92, -0.18], "O135": [-0.82, 1.29, -1.57], "O142": [0.81, 1.38, 0.51], "O242": [0.87, -2.42, 0.67], "O232": [3.22, -1.71, 0.98], "Si186": [1.54, 1.69, 1.94], "O121": [1.18, -0.01, -3.38], "O253": [2.0, 2.41, -2.2], "O133": [-0.12, 3.49, -0.66], "O244": [2.32, -3.01, -1.35], "Hf48": [2.89, 0.7, -2.58], "O266": [-2.71, 3.02, -0.95], "O218": [2.93, 0.86, 1.89], "Hf50": [-1.63, 2.93, -2.64], "O233": [4.19, -1.17, -1.54], "Hf43": [1.79, 4.19, -2.96], "O140": [-4.47, 2.99, 3.69]}}, "other_routes_in_r²SCAN": ["Its end relaxed to the start's bonds, or most of the way."], "run_times": ["r²SCAN relaxation in our DFT code (267 atoms): 128 s on 16 vCPUs (AMD EPYC).", "r²SCAN single point with a search for lower states in our DFT code, 4 runs (267 to 271 atoms): 174 to 453 s each on 32 vCPUs (AMD EPYC, Intel Xeon).", "sketches of the reaction's routes from a model of springs: 4 s on 2 vCPUs (AMD EPYC).", "searches for saddles and their ends with a learned potential, and not DFT (271 atoms): 115 s on one shared H100.", "r²SCAN single point in our DFT code, 4 runs (271 atoms): 74 to 248 s each on 16 vCPUs (AMD EPYC, Intel Xeon).", "r²SCAN relaxation of a reaction's end in our DFT code, 8 runs (271 atoms): 188 to 838 s each on 16 vCPUs (AMD EPYC, Intel Xeon, Intel Xeon 6975P-C).", "search of the reaction's routes with the learned potential PET-MAD (271 atoms): 987 s on 16 vCPUs (Intel Xeon).", "r²SCAN elastic band in our DFT code (271 atoms): 3,593 s on 32 vCPUs (Intel Xeon).", "HSE06 relaxation in our DFT code (267 atoms): 445 s on 32 vCPUs (AMD EPYC).", "HSE06 single point with a search for lower states in our DFT code (267 atoms): 61 s on one H200.", "HSE06 relaxation of a reaction's end in our DFT code (271 atoms): 1,477 s on 32 vCPUs (Intel Xeon).", "HSE06 relaxation of a reaction's end in our DFT code (271 atoms): 26 s on one H100.", "HSE06 elastic band in our DFT code (271 atoms): 219 s on one H100.", "HSE06 single point with a search for lower states in our DFT code, 3 runs (271 atoms): 64 to 66 s each on one H100.", "HISS single point with a search for lower states in our DFT code, 3 runs (271 atoms): 82 to 84 s each on one H100.", "HISS single point with a search for lower states in our DFT code (267 atoms): 89 s on one H200.", "RPBE single point with a search for lower states in our DFT code, 4 runs (267 to 271 atoms): 93 to 315 s each on 32 vCPUs (AMD EPYC, Intel Xeon).", "r²SCAN+rVV10 single point with a search for lower states in our DFT code, 4 runs (267 to 271 atoms): 155 to 380 s each on 32 vCPUs (AMD EPYC, Intel Xeon).", "r²SCAN displacements of hydrogen in our DFT code, 3 runs (271 atoms): 316 to 363 s each on 16 vCPUs (AMD EPYC, Intel Xeon)."]}